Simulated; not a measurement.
{"formula": "V6MnRu", "space_group": "Amm2", "property": "electric field gradients and quadrupole couplings", "method": {"name": "r²SCAN", "program": "dft", "known_error": "In our tests on 74 crystals, none a known magnet or with a U, 83 quadrupole couplings lay typically 10% from the measured ones, but small ones can be far off, and in four salts with nearly degenerate d orbitals Fe's Mössbauer splittings were mostly 1.6 to 3 times too large."}, "notes": ["The gradients are for atoms at rest. Vzz is the tensor's principal value of largest size. A coupling is the size of eQVzz/h, for the isotope's tabulated quadrupole moment Q (Stone, IAEA, INDC(NDS)-0833, 2021). A site's number counts its element's sites in the structure's order.", "The gradients are those of the magnetic state, whose order, uneven filling of the orbitals or slight distortion can give a site a gradient or an asymmetry that the structure's symmetry forbids. Where it makes a site's atoms differ, the largest is given. An NQR line leaves out the hyperfine field of that order, which would split it.", "The remaining notes are on the crystal's structure and ground state.", "r²SCAN can give a metal moments that are too large, or that the real one lacks, and can choose the wrong order."], "caution": "Some of these results are doubtful; see the notes after them.", "structure": {"cell": {"a": 4.175, "b": 5.937, "c": 8.308}, "sites": [["V", "2a", 0, 0, 0], ["V", "2b", 0.5, 0, 0.244], ["V", "4d", 0, 0.2474, 0.2461], ["V", "4e", 0.5, 0.2476, 0.4959], ["Mn", "2a", 0, 0, 0.4933], ["Ru", "2b", 0.5, 0, 0.7456]], "relaxed_in": "r²SCAN", "starting_structure": "a calculated one from the Alexandria database"}, "values": {"sites": {"V1": {"Vzz_1e21_V_per_m2": 0.15, "asymmetry": 0.98, "isotope": "51V", "quadrupole_coupling_size_MHz": 0.192, "highest_NQR_line_MHz": 0.037}, "V2": {"Vzz_1e21_V_per_m2": 1.06, "asymmetry": 0.15, "Vzz_axis": "along b", "isotope": "51V", "quadrupole_coupling_size_MHz": 1.33, "highest_NQR_line_MHz": 0.285}, "V3": {"Vzz_1e21_V_per_m2": -0.28, "asymmetry": 0.58, "Vzz_axis": "along a", "isotope": "51V", "quadrupole_coupling_size_MHz": 0.355, "highest_NQR_line_MHz": 0.073}, "V4": {"Vzz_1e21_V_per_m2": 0.2, "asymmetry": 0.88, "Vzz_axis": "at 86° to its shortest bond (to Ru)", "isotope": "51V", "quadrupole_coupling_size_MHz": 0.254, "highest_NQR_line_MHz": 0.05}, "Mn": {"Vzz_1e21_V_per_m2": -1.4, "asymmetry": 0.09, "isotope": "55Mn", "quadrupole_coupling_size_MHz": 11.2, "highest_NQR_line_MHz": 3.34}, "Ru": {"Vzz_1e21_V_per_m2": -2.23, "asymmetry": 0.18, "isotope": "101Ru", "quadrupole_coupling_size_MHz": 24.8, "highest_NQR_line_MHz": 7.38}}}, "ground_state": {"method": "r²SCAN", "program": "dft", "energy_above_hull_meV_per_atom": 41, "magnetic_order": "ferrimagnetic"}, "notes_on_the_results": {"notes": ["At V4, a coarser mesh of k-points changes the gradient by 6%.", "By Löwdin's projections, V2's d orbitals hold 4.06 electrons, and dxy + dx²−y² − (dxz + dyz)/2 − dz² is −0.04, with z along the axis of Vzz; V3's d orbitals hold 3.97 electrons, and dxy + dx²−y² − (dxz + dyz)/2 − dz² is +0.04, with z along the axis of Vzz; V4's d orbitals hold 3.97 electrons, and dxy + dx²−y² − (dxz + dyz)/2 − dz² is −0.11, with z along the axis of Vzz. These counts move charge from anions to cations, so they compare only between sites with like neighbours, and to about 0.03 electron. A positive imbalance makes Vzz more positive, but uneven p orbitals, which aren't counted, often outweigh it.", "At Mn and Ru, a coarser mesh of k-points may change the gradient by up to a quarter, or by 0.04 × 10²¹ V/m² where it is small.", "Where the asymmetry is near 1, Vzz's sign and axis say little."]}, "run_times": {"this_property": ["r²SCAN single point with electric field gradients, 2 runs (8 atoms, spin-polarised): 2.2 min (1,936 k-points) and 3.8 min (3,920 k-points) on 16 vCPUs (AMD EPYC).", "r²SCAN single point (8 atoms, 864 k-points, spin-polarised): 1.8 min on 16 vCPUs (AMD EPYC).", "Together these used 2.1 vCPU-hours."]}}